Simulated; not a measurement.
{"formula": "HgAl2S4", "space_group": "Fd-3m", "property": "infrared spectrum", "method": {"name": "r²SCAN, from the harmonic vibrations at Γ and the Born charges", "program": "dft", "known_error": "In our tests of r²SCAN on 200 measured infrared and Raman lines of 41 crystals, half of the frequencies were within 1.6% and nine in ten within 7%, soft ones worst, but no intensity was compared with a measurement."}, "notes": ["By symmetry, the optical modes are A1g + Eg + 3T2g, seen in Raman spectra alone; 4T1u, seen in infrared spectra alone; and 2A2u + 2Eu + T1g + 2T2u, seen in neither.", "Only a few kinds of bond are examined in naming a mode's motion, so it may also stretch others.", "The lines are at their harmonic, transverse frequencies. Stability away from Γ wasn't calculated. Intensities are areas, averaged over directions and for a mole of the formula as it's written. A relative one has the largest as 100, and is null where symmetry forbids the line. Only the main shares of the kinetic energy are given.", "The values leave out spin–orbit coupling.", "The remaining notes are on the crystal's structure and ground state.", "A real form can lie above another if it is made at high pressure or temperature. DFT can also misrank two forms, as r²SCAN puts rutile above anatase, and hcp Co above bcc.", "The gap in r²SCAN is typically 20 to 30% too narrow, by our tests."], "caution": "The crystal's structure or ground state is in some doubt; see the notes after the results.", "structure": {"origin_choice": 2, "cell": {"a": 10.318}, "sites": [["Hg", "8a", 0.125, 0.125, 0.125], ["Al", "16d", 0.5, 0.5, 0.5], ["S", "32e", 0.265, 0.265, 0.265]], "relaxed_in": "r²SCAN", "starting_structure": "a calculated one from the Materials Project"}, "values": {"infrared_active_lines": 4, "strongest_line_cm-1": 329, "its_intensity_km_per_mol": 2508, "total_intensity_km_per_mol": 4206, "highest_polar_longitudinal_frequency_cm-1": 453, "lines": [{"frequency_cm-1": 66, "symmetry": "T2g", "relative_intensity": null, "raman_active": true, "kinetic_energy": "Hg 97%"}, {"frequency_cm-1": 71, "symmetry": "T1u", "relative_intensity": 3, "raman_active": false, "kinetic_energy": "Hg 41%, S 39%, Al 20%"}, {"frequency_cm-1": 139, "symmetry": "T2u", "relative_intensity": null, "raman_active": false, "kinetic_energy": "Al 52%, S 48%"}, {"frequency_cm-1": 186, "symmetry": "T1g", "relative_intensity": null, "raman_active": false, "kinetic_energy": "S 100%"}, {"frequency_cm-1": 195, "symmetry": "Eu", "relative_intensity": null, "raman_active": false, "kinetic_energy": "Al 84%, S 16%"}, {"frequency_cm-1": 219, "symmetry": "Eg", "relative_intensity": null, "raman_active": true, "kinetic_energy": "S 100%"}, {"frequency_cm-1": 255, "symmetry": "T2g", "relative_intensity": null, "raman_active": true, "kinetic_energy": "S 98%"}, {"frequency_cm-1": 275, "symmetry": "T1u", "relative_intensity": 29, "raman_active": false, "kinetic_energy": "S 58%, Al 36%", "motion": "stretches Hg–S"}, {"frequency_cm-1": 281, "symmetry": "T2u", "relative_intensity": null, "raman_active": false, "kinetic_energy": "S 52%, Al 48%", "motion": "stretches Al–S"}, {"frequency_cm-1": 313, "symmetry": "Eu", "relative_intensity": null, "raman_active": false, "kinetic_energy": "S 84%, Al 16%", "motion": "stretches Al–S"}, {"frequency_cm-1": 329, "symmetry": "T1u", "relative_intensity": 100, "raman_active": false, "kinetic_energy": "Al 61%, S 39%", "motion": "stretches Al–S"}, {"frequency_cm-1": 341, "symmetry": "T2g", "relative_intensity": null, "raman_active": true, "kinetic_energy": "S 99%", "motion": "stretches Hg–S and Al–S"}, {"frequency_cm-1": 372, "symmetry": "A2u", "relative_intensity": null, "raman_active": false, "kinetic_energy": "S 53%, Al 47%"}, {"frequency_cm-1": 408, "symmetry": "A1g", "relative_intensity": null, "raman_active": true, "kinetic_energy": "S 100%", "motion": "stretches Hg–S"}, {"frequency_cm-1": 409, "symmetry": "T1u", "relative_intensity": 35, "raman_active": false, "kinetic_energy": "Al 70%, S 30%", "motion": "stretches Al–S"}, {"frequency_cm-1": 433, "symmetry": "A2u", "relative_intensity": null, "raman_active": false, "kinetic_energy": "Al 53%, S 47%", "motion": "stretches Al–S"}]}, "ground_state": {"method": "r²SCAN", "program": "dft", "energy_above_hull_meV_per_atom": 19, "magnetic_order": "none"}, "notes_on_the_results": {"notes": ["The Born charges, as means over directions and each element's atoms, are 2.61 for Hg, 3.18 for Al and −2.24 for S. A flat surface's strongest phonon polariton, at which the permittivity is −1, lies at 445 cm⁻¹, and most of its motion is that of lines of higher frequency than the one at 329 cm⁻¹.", "The remaining notes are on the crystal's structure and ground state.", "The crystal lies 19 meV per atom above another structure of this formula, a measured one (COD 1537365) in space group I-4."]}, "run_times": {"this_property": ["r²SCAN DFPT Γ-point phonons, permittivity and Born charges with their ground state (14 atoms, 4×4×4 k-mesh, further k-points of its own for the field's response): 24 s on 16 vCPUs (Intel Xeon)."]}}